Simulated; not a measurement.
{"step": "CCCHCHCC* → CHCHCC* + C2*", "face": "Ti₅Si₃(0001)", "about": "Part of a network of reactions for the thermal atomic layer deposition of Ti5Si3 on itself. The slab was cut from the crystal at rev-vdW-DF2's lattice (a = 7.444, c = 5.105 Å), and is 7.7 Å thick, with its lowest 53% of atoms held and Si and Ti outermost. In rev-vdW-DF2 it had the lowest surface energy of 13 endings of 3 low-index faces that aren't polar, each in its smallest cell, at chemical potentials midway between those of the film's equilibria with its two neighbouring solids. It's a magnet in rev-vdW-DF2, with up to 0.3 μB on an atom, and the learned potentials that proposed its structures take no spin. In rev-vdW-DF2's tests of this slab with Cl, CO and an adatom, a finer k-mesh than the energies' moved an energy of adsorption by up to 0.005 eV (0.2%), and more held layers by 0.08 eV (3.8%), where the percentages are of those energies' mean size. The moments lie in the slab's held underside, and the calculated crystal has none. They vary by a few μB a cell with the method and the k-mesh, at little cost in energy. r²SCAN+rVV10 would make the clean slab a stronger magnet, and 10 meV an atom lower than without spin, but that state isn't used.", "method": "Plane-wave PAW DFT in our DFT code. rev-vdW-DF2 made the structures and vibrations, from starts that learned potentials proposed, and r²SCAN+rVV10, optB88-vdW and RPBE are single points on those structures. optB88-vdW is close kin to rev-vdW-DF2, so their agreement shows little, and RPBE has no dispersion, so it binds large fragments too weakly. A star marks what is adsorbed. Each fragment is alone in its cell on a clean face, where a film that grows is crowded and rough. Energies are electronic, with no zero-point energy unless they say so. The slab is Ti54Si36, with its lowest 48 atoms held, in a cell of 1.44 nm² by 25 Å, with a dipole correction. Its k-mesh is 2×2 shifted for structures and 3×3 shifted for energies, which are extrapolated from a Gaussian smearing of 0.2 eV. Each energy had a search for lower electronic states. rev-vdW-DF2's also tested for a magnet, and the other methods have spin only where it found one. Wavenumbers are with the slab held still, so by the reduced mass the stretch of a bond to one of its atoms is too low, by up to about half where that atom is much the lighter. Reactants and products are each at their lowest found, and apart, from runs that aren't among those timed here. Atoms count as bonded within 1.22 times the sum of their covalent radii plus 0.1 Å, and hollows of different stacking aren't told apart.", "search": "The learned potential PET-MAD began 18 scans and 40 guesses with the bonds half made, and refined the lowest, which it also tried at 24 other places. Another learned potential climbed from 32 copies of the lowest tops. DFT tried 1 of the lowest paths, and a lower one may exist. Moves between sites and conformers are taken to be faster than the step. One calculator jumped between all these structures, which is the likely cause of any warning on its trajectory's energy.", "known_errors": ["Against 15 barriers of small molecules on Ru, Rh, Ir and NiAl, derived from measurements (three are those of functionals that match molecular beams, one of them RPBE), the mean absolute error was 0.41 eV (46% of the mean size) in rev-vdW-DF2, 0.50 (55%) in r²SCAN+rVV10, 0.35 (39%) in optB88-vdW and 0.16 (18%) in RPBE. On average rev-vdW-DF2 put the 7 from the gas 0.56 eV (77%) too low, the 5 splittings on the surface 0.29 eV (31%) too low and the 3 recombinations 0.28 eV (22%) too high. In rev-vdW-DF2, 29 differences between them of over 0.2 eV (0.87 on average) were 58% off, and 86% had the right sign. So rev-vdW-DF2 missed our pass mark (0.2 eV and 25%, with differences under 50% off and 85% right in sign). RPBE met it. Trends between faces are barely tested. No measured case had a halogen, a precursor or a large ligand, or was on Mo or a silicide.", "A random 162 steps were searched again on PET-MAD alone, about three times as hard and from another seed. In rev-vdW-DF2 its top was over 0.1 eV lower (about 14% of a typical barrier) in 24, and that much higher in 11. Only 10 of the lower ones were converged saddles that lead to the products, and those were at most 0.5 eV lower.", "As a test of the program alone, VASP made r²SCAN+rVV10 single points on the same structures for 1099 steps of smaller fragments without spin. Its barriers differed from our DFT code's by a mean 0.004 eV (0.6% of their mean size), and by at most 0.03."], "outcome": "The top is a saddle that was converged on DFT's forces, with a negative curvature along its mode. DFT relaxations from its two sides gave the structures before and after it. Those could stop at 0.05 eV/Å, so either may be a shelf and no true minimum.", "top_above_the_reactants_eV": {"rev-vdW-DF2": 1.09, "r²SCAN+rVV10": 1.16, "optB88-vdW": 1.12, "RPBE": 1.21, "range": "0.12 eV, 10% of their mean size (0.07 eV without RPBE)"}, "reaction_energy_eV": {"rev-vdW-DF2": -2.0, "r²SCAN+rVV10": -2.09, "optB88-vdW": -1.99, "RPBE": -1.63, "range": "0.46 eV, 24% of their mean size (0.10 eV without RPBE)", "signs": "agree"}, "rates": {"about": "By transition-state theory, at kT/h over the highest in free energy of the top and the two sides, with no tunnelling, diffusion or count of equivalent paths. Where two fragments meet, a constant is per site, and is to be multiplied by both coverages. The adsorbate's atoms vibrate harmonically on a rigid slab, with imaginary modes and those under 50 cm⁻¹ raised to that, which understates the entropy of what is loosely bound.", "°C": [200, 300, 400], "forward": {"rev-vdW-DF2_zero_point_change_to_the_top_eV": -0.06, "rev-vdW-DF2_prefactor_over_the_top_at_300_°C_per_s": "6.9e+12", "log10_rate_constant_per_s": {"rev-vdW-DF2": [1.8, 3.8, 5.2], "r²SCAN+rVV10": [1.1, 3.2, 4.7], "optB88-vdW": [1.5, 3.5, 5.0], "RPBE": [0.6, 2.8, 4.3], "range": [1.2, 1.0, 0.9], "range_without_RPBE": [0.7, 0.6, 0.5]}}, "backward": {"rev-vdW-DF2_zero_point_change_to_the_top_eV": 0.0, "rev-vdW-DF2_prefactor_over_the_top_at_300_°C_per_s": "6.4e+12", "log10_rate_constant_per_s": {"rev-vdW-DF2": [-20.1, -14.3, -10.3], "r²SCAN+rVV10": [-21.8, -15.7, -11.5], "optB88-vdW": [-20.4, -14.5, -10.5], "RPBE": [-17.4, -12.1, -8.4], "range": [4.4, 3.6, 3.1], "range_without_RPBE": [1.7, 1.4, 1.2]}}}, "in_rev-vdW-DF2": {"apart": {"CCCHCHCC*": "C to 1 Si and 2 Ti (×3); C to 1 Ti (×2); C to 3 Ti", "C2*": "C to 1 Si and 3 Ti; C to 6 Ti", "CHCHCC*": "C to 1 Si and 2 Ti; C to 3 Ti; C to 1 Ti; C to 1 Si and 1 Ti"}, "along_the_path": {"before": {"eV_against_the_top_on_the_structures_mesh": -0.46, "parting_C2–C3_Å": 1.44, "bonded": "C to 1 Si and 2 Ti (×3); C to 3 Ti; C to 2 Ti; C to 1 Ti"}, "top": {"eV_against_the_top_on_the_structures_mesh": 0.0, "parting_C2–C3_Å": 1.92, "bonded": "C to 1 Si and 2 Ti (×4); C to 3 Ti; C to 1 Ti"}, "after": {"eV_against_the_top_on_the_structures_mesh": -0.28, "parting_C2–C3_Å": 2.65, "bonded": "C to 1 Si and 2 Ti (×2); C to 3 Ti; C to 1 Si and 1 Ti; C to 1 Ti; C to 2 Si and 2 Ti"}}, "at_the_top": {"bonds_to_the_slab_Å": {"C1–Si(s)": [1.85], "C1–Ti(s)": [2.12, 2.12], "C2–Ti(s)": [2.07, 2.16, 2.26], "C3–Si(s)": [2.03], "C3–Ti(s)": [2.27, 2.56], "C5–Ti(s)": [2.32], "C7–Ti(s)": [2.2, 2.35], "C7–Si(s)": [2.33], "C8–Si(s)": [1.94], "C8–Ti(s)": [1.99, 2.27]}, "own_bonds_Å": {"C1–C2": 1.34, "C2–C3": 1.92, "C3–H4": 1.09, "C3–C5": 1.45, "C5–H6": 1.1, "C5–C7": 1.4, "C7–C8": 1.38}, "bader_charge_e": -4.25, "bader_charges_e": {"C1": -1.2, "C2": -0.72, "C3": -0.68, "H4": 0.09, "C5": -0.1, "H6": 0.06, "C7": -0.55, "C8": -1.15}, "work_function_eV": {"clean": 4.54, "with_it": 4.41}, "d_band_centre_of_the_bonded_atoms_when_clean_eV": 1.0, "moment_of_the_cell_μB": {"clean": 2.07, "with_it": 0.46}, "largest_move_of_a_slab_atom_Å": 0.23, "wavenumbers_cm-1": "246i 208 302 323 368 378 389 409 443 454 481 546 577 664 771 871 980 1086 1117 1264 1419 1496 3019 3060", "structure_Å": "C1 0.00 0.00 1.06; C2 1.18 0.62 1.00; C3 1.28 2.47 1.49; H4 0.52 2.36 2.26; C5 2.61 2.86 1.92; H6 3.00 2.57 2.91; C7 3.38 3.59 1.01; C8 4.53 4.35 0.89; Ti(s) 1.24 -1.17 -0.20; Ti(s) -0.42 1.63 -0.24; Si(s) -1.34 -0.80 0.06; Ti(s) 2.75 1.55 0.01; Si(s) 1.10 3.69 -0.13; Ti(s) 3.35 4.37 -1.05; Si(s) 5.30 2.84 -0.07; Ti(s) 5.96 5.30 -0.10"}}, "doubts": ["Some of these results are doubtful; see the notes after them."], "notes_on_the_results": {"doubts": ["CCCHCHCC* has no spin in r²SCAN+rVV10, which would make the slab a stronger magnet. Its energy includes rev-vdW-DF2's change with spin less the clean slab's, of 0.00 eV.", "CCCHCHCC* had the program's warning on its electronic state: unconfirmed state.", "C2* has no spin in r²SCAN+rVV10, which would make the slab a stronger magnet. Its energy includes rev-vdW-DF2's change with spin less the clean slab's, of -0.02 eV.", "C2* had the program's warning on its electronic state: unconfirmed state.", "C2* has an atom of C sunk below the slab's outer ones, and lies 0.93 eV in rev-vdW-DF2 under its lowest pose without that. Sites under a face weren't sought, so another face's or fragment's may have been missed.", "CHCHCC* has no spin in r²SCAN+rVV10, which would make the slab a stronger magnet. Its energy includes rev-vdW-DF2's change with spin less the clean slab's, of -0.02 eV.", "CHCHCC* had the program's warning on its electronic state: unconfirmed state.", "The top has no spin in r²SCAN+rVV10, which would make the slab a stronger magnet. Its energy includes rev-vdW-DF2's change with spin less the clean slab's, of -0.01 eV.", "The top had the program's warning on its electronic state: unconfirmed state."]}, "run_times": ["a search for a fragment's poses with the learned potential PET-MAD (98 atoms): 1,081 s on 16 vCPUs (Intel Xeon).", "a search for a step's saddles with the learned potential PET-MAD (98 atoms): 1,670 s on 16 vCPUs (AMD EPYC).", "rev-vdW-DF2 search for a saddle and its ends in our DFT code, with the learned potential PET-MAD choosing the steps (98 atoms): 1,247 s on 16 vCPUs (AMD EPYC).", "rev-vdW-DF2 relaxation of a slab in our DFT code (90 atoms): 360 s on 16 vCPUs (AMD EPYC).", "rev-vdW-DF2 single point on a slab in our DFT code, with a search for lower electronic states, 5 runs (90 to 98 atoms): 38 to 9,352 s each on 16 vCPUs (AMD EPYC, Intel Xeon).", "r²SCAN+rVV10 single point on a slab in our DFT code, with a search for lower electronic states, 2 runs (90 to 98 atoms): 334 to 405 s each on 16 vCPUs (Intel Xeon).", "optB88-vdW single point on a slab in our DFT code, with a search for lower electronic states, 2 runs (90 to 98 atoms): 889 to 1,770 s each on 16 vCPUs (AMD EPYC, Intel Xeon).", "RPBE single point on a slab in our DFT code, with a search for lower electronic states, 2 runs (90 to 98 atoms): 1,175 to 4,882 s each on 16 vCPUs (AMD EPYC, Intel Xeon).", "searches for saddles and their ends with a learned potential, and not DFT (98 atoms): 23 s on one shared H100.", "rev-vdW-DF2 force constants of an adsorbate by finite differences in our DFT code, 2 runs (98 atoms): 1,169 to 2,177 s each on 16 vCPUs (Intel Xeon)."]}